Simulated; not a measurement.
{"material": "AgMg(110) on Mo₂N(001) (anti-anatase structure)", "family": "metal films on ceramics with which they would react", "design": {"metal": "AgMg(110)", "substrate": "Mo2N(001)"}, "interface": "AgMg(110) on Mo₂N(001) (anti-anatase structure)", "metal_structure": "caesium chloride", "model": "A clean film on a clean face, at 0 K. It is strained to a common cell with at least six of its atoms to a layer, and never to a smaller one or a multiple of that, even where the two lattices match, so it usually meets the face at many different sites. The work of adhesion is the work to part them, or twice the metal's surface energy if that is less. The contact angle follows from it by the Young–Dupré equation.", "method": "r²SCAN+rVV10 with PAW at 450 eV, in the DFT code. The learned potential PET-MAD searched for the face's reconstruction and the film's placing, and DFT relaxed the lowest that it found, with the ceramic's lower half held and the film's outer layers rigid. There is no dipole correction. Each material's crystal and surface energy, and an insulator's band edges, were calculated once beforehand, and aren't among this design's timed runs.", "check_against_measurements": {"summary": "This method failed its check. On 45 pairs that would react, changes in the work of adhesion were 1.3 J/m² from those of liquid drops, mostly read at second hand, where 0.45 was allowed and predicting none gives 0.94. Under half of the large changes had the right sign. The drops' works were divided by 0.78, for temperature. A real drop lies on the products of its reaction, while this film lies on the unreacted crystal. The angle was not scored, and the height and any barrier are unchecked.", "properties": {}}, "warnings": ["The film is perfectly ordered, and none of its elements is let gather at a face. Its contact angle is only formal."], "work_of_adhesion_J_per_m2": 2.18, "work_to_part_J_per_m2": 2.2, "work_to_part_before_sides_relax_J_per_m2": 2.51, "work_to_part_by_PET_MAD_J_per_m2": 1.87, "given_back_as_sides_relax_J_per_m2": {"film": 0.17, "ceramic": 0.13}, "contact_angle_degrees": 0, "metal_surface_energy_J_per_m2": 1.09, "ceramic_surface_energy_mean_of_both_faces_J_per_m2": 2.3, "first_layer_above_highest_ceramic_atom_angstrom": 2.32, "first_layer_to_nearest_ceramic_atom": {"Ag–Mo": {"least_angstrom": 2.83, "mean_angstrom": 2.93, "film_atoms": 6, "film_atoms_near_the_least": 5, "near_means_within_angstrom": 0.35}, "Ag–N": {"least_angstrom": 2.46, "mean_angstrom": 3.09, "film_atoms": 6, "film_atoms_near_the_least": 1, "near_means_within_angstrom": 0.35}, "Mg–Mo": {"least_angstrom": 2.82, "mean_angstrom": 2.88, "film_atoms": 6, "film_atoms_near_the_least": 6, "near_means_within_angstrom": 0.35}, "Mg–N": {"least_angstrom": 2.29, "mean_angstrom": 2.77, "film_atoms": 6, "film_atoms_near_the_least": 3, "near_means_within_angstrom": 0.35}}, "in_the_top_angstrom_of_a_cell_of_the_bare_face": "1 N and 2 Mo", "area_angstrom2": 90.2, "film_principal_strains": [0.0215, -0.037], "angle_as_laid_between_film_shortest_in_plane_bond_and_face_shortest_repeat_degrees": 7.1, "k_mesh": [3, 3, 1], "crystals": ["Mo₂N is indexed in I41/amd, with a = 4.248 Å, c = 7.903 Å, as DFT relaxed it. It started from the Crystallography Open Database's entry 1541975, which PET-MAD relaxed first.", "AgMg is indexed in Pm-3m, with a = 3.288 Å, as DFT relaxed it. It started from the Crystallography Open Database's entry 1509456, which PET-MAD relaxed first."], "structure_relaxed_by_PET_MAD": {"cell_angstrom": [[4.248, 8.495, 0.0], [-8.495, 4.248, 0.0], [0.0, 0.0, 30.741]], "elements": ["Mo", "Mo", "Mo", "Mo", "Mo", "N", "N", "N", "N", "N", "Mo", "Mo", "Mo", "Mo", "Mo", "Mo", "Mo", "Mo", "Mo", "Mo", "N", "N", "N", "N", "N", "Mo", "Mo", "Mo", "Mo", "Mo", "Mo", "Mo", "Mo", "Mo", "Mo", "N", "N", "N", "N", "N", "Mo", "Mo", "Mo", "Mo", "Mo", "Mo", "Mo", "Mo", "Mo", "Mo", "N", "N", "N", "N", "N", "Mo", "Mo", "Mo", "Mo", "Mo", "Mo", "Mo", "Mo", "Mo", "Mo", "N", "N", "N", "N", "N", "Mo", "Mo", "Mo", "Mo", "Mo", "Mo", "Mo", "Mo", "Mo", "Mo", "N", "N", "N", "N", "N", "Mo", "Mo", "Mo", "Mo", "Mo", "Mg", "Mg", "Mg", "Mg", "Mg", "Mg", "Ag", "Ag", "Ag", "Ag", "Ag", "Ag", "Mg", "Mg", "Mg", "Mg", "Mg", "Mg", "Ag", "Ag", "Ag", "Ag", "Ag", "Ag", "Mg", "Mg", "Mg", "Mg", "Mg", "Mg", "Ag", "Ag", "Ag", "Ag", "Ag", "Ag", "Mg", "Mg", "Mg", "Mg", "Mg", "Mg", "Ag", "Ag", "Ag", "Ag", "Ag", "Ag"], "positions_angstrom": [[-4.236, 4.249, 5.77], [-4.236, 8.496, 5.77], [-8.483, 4.249, 5.77], [0.012, 4.249, 5.77], [0.012, 8.496, 5.77], [-4.248, 6.371, 5.5], [-4.248, 10.618, 5.5], [-0.001, 2.123, 5.5], [-0.001, 6.371, 5.5], [-0.001, 10.618, 5.5], [-2.124, 6.373, 5.861], [-2.124, 10.621, 5.861], [-6.372, 6.373, 5.861], [2.124, 6.373, 5.861], [-2.124, 2.125, 5.861], [-2.12, 4.246, 7.546], [-2.12, 8.494, 7.546], [-6.368, 4.246, 7.546], [-6.368, 8.494, 7.546], [2.127, 8.494, 7.546], [-4.248, 4.247, 7.765], [-4.248, 8.495, 7.765], [4.247, 8.495, 7.765], [-0.001, 4.247, 7.765], [-0.001, 8.495, 7.765], [-4.254, 6.371, 7.66], [-4.254, 10.619, 7.66], [-0.006, 2.124, 7.66], [-0.006, 6.371, 7.66], [-0.006, 10.619, 7.66], [-2.124, 6.372, 9.612], [-2.124, 10.619, 9.612], [-6.372, 6.372, 9.612], [2.124, 6.372, 9.612], [-2.124, 2.124, 9.612], [-2.124, 4.248, 9.722], [-2.124, 8.496, 9.722], [-6.372, 4.248, 9.722], [2.124, 4.248, 9.722], [2.124, 8.496, 9.722], [-4.248, 4.248, 9.832], [-4.248, 8.496, 9.832], [0.0, 0.0, 9.832], [0.0, 4.248, 9.832], [0.0, 8.496, 9.832], [-4.247, 6.374, 11.483], [-4.253, 10.622, 11.491], [0.001, 2.127, 11.503], [0.005, 6.38, 11.487], [-4.251, 2.125, 11.49], [-2.126, 6.354, 11.7], [-2.133, 10.601, 11.714], [-6.376, 6.355, 11.712], [2.119, 6.353, 11.72], [-2.129, 2.105, 11.701], [-2.13, 4.234, 11.774], [-2.121, 8.486, 11.79], [-6.372, 4.237, 11.784], [2.121, 4.232, 11.774], [2.124, 8.473, 11.772], [-4.261, 4.235, 13.68], [-4.246, 8.489, 13.744], [4.226, 8.479, 13.76], [-0.004, 4.239, 13.769], [-0.041, 8.474, 13.736], [-4.261, 6.369, 13.545], [-4.267, 10.608, 13.567], [-0.002, 2.114, 13.59], [0.003, 6.353, 13.556], [-4.274, 2.096, 13.554], [-2.102, 6.366, 13.822], [-2.143, 10.61, 13.852], [-6.364, 6.361, 13.862], [2.119, 6.31, 13.873], [-2.132, 2.087, 13.828], [-2.119, 4.193, 15.631], [-2.135, 8.51, 15.672], [-6.397, 4.326, 15.599], [-6.33, 8.496, 15.629], [2.043, 8.549, 15.587], [-4.284, 4.244, 15.766], [-4.258, 8.412, 15.853], [-8.581, 4.15, 15.84], [0.034, 4.171, 15.836], [-0.037, 8.488, 15.819], [-4.086, 6.305, 15.59], [-4.223, 10.546, 15.651], [-0.039, 2.017, 15.657], [-0.026, 6.307, 15.636], [0.022, 10.681, 15.596], [0.144, 9.1, 17.989], [2.358, 14.454, 17.945], [-2.279, 11.114, 17.928], [-0.554, 15.757, 18.172], [-5.05, 12.708, 18.053], [-3.814, 16.635, 18.014], [0.006, 12.838, 18.209], [-2.416, 8.52, 18.542], [-2.639, 14.114, 18.134], [-4.94, 9.96, 18.397], [-6.323, 15.159, 17.875], [-7.521, 10.828, 18.283], [1.393, 11.943, 20.474], [-0.735, 7.663, 20.579], [-1.456, 13.375, 20.559], [-3.674, 9.108, 20.738], [-4.353, 14.745, 20.468], [-6.393, 10.572, 20.708], [-1.082, 10.488, 20.441], [1.016, 14.778, 20.448], [-3.873, 11.936, 20.453], [-1.994, 16.241, 20.425], [-6.777, 13.345, 20.334], [-4.664, 17.646, 20.494], [0.299, 9.841, 22.916], [2.423, 14.089, 22.916], [-2.533, 11.257, 22.916], [-0.409, 15.505, 22.916], [-5.364, 12.673, 22.916], [-3.241, 16.921, 22.916], [-0.055, 12.673, 22.916], [-2.179, 8.425, 22.916], [-2.887, 14.089, 22.916], [-5.01, 9.841, 22.916], [-5.718, 15.505, 22.916], [-7.842, 11.257, 22.916], [1.361, 11.965, 25.241], [-0.763, 7.717, 25.241], [-1.471, 13.381, 25.241], [-3.595, 9.133, 25.241], [-4.302, 14.797, 25.241], [-6.426, 10.549, 25.241], [-1.117, 10.549, 25.241], [1.007, 14.797, 25.241], [-3.949, 11.965, 25.241], [-1.825, 16.213, 25.241], [-6.78, 13.381, 25.241], [-4.656, 17.629, 25.241]]}, "structure_relaxed_by_DFT": {"cell_angstrom": [[4.248, 8.495, 0.0], [-8.495, 4.248, 0.0], [0.0, 0.0, 30.741]], "elements": ["Mo", "Mo", "Mo", "Mo", "Mo", "N", "N", "N", "N", "N", "Mo", "Mo", "Mo", "Mo", "Mo", "Mo", "Mo", "Mo", "Mo", "Mo", "N", "N", "N", "N", "N", "Mo", "Mo", "Mo", "Mo", "Mo", "Mo", "Mo", "Mo", "Mo", "Mo", "N", "N", "N", "N", "N", "Mo", "Mo", "Mo", "Mo", "Mo", "Mo", "Mo", "Mo", "Mo", "Mo", "N", "N", "N", "N", "N", "Mo", "Mo", "Mo", "Mo", "Mo", "Mo", "Mo", "Mo", "Mo", "Mo", "N", "N", "N", "N", "N", "Mo", "Mo", "Mo", "Mo", "Mo", "Mo", "Mo", "Mo", "Mo", "Mo", "N", "N", "N", "N", "N", "Mo", "Mo", "Mo", "Mo", "Mo", "Mg", "Mg", "Mg", "Mg", "Mg", "Mg", "Ag", "Ag", "Ag", "Ag", "Ag", "Ag", "Mg", "Mg", "Mg", "Mg", "Mg", "Mg", "Ag", "Ag", "Ag", "Ag", "Ag", "Ag", "Mg", "Mg", "Mg", "Mg", "Mg", "Mg", "Ag", "Ag", "Ag", "Ag", "Ag", "Ag", "Mg", "Mg", "Mg", "Mg", "Mg", "Mg", "Ag", "Ag", "Ag", "Ag", "Ag", "Ag"], "positions_angstrom": [[-4.236, 4.249, 5.77], [-4.236, 8.496, 5.77], [-8.483, 4.249, 5.77], [0.012, 4.249, 5.77], [0.012, 8.496, 5.77], [-4.248, 6.371, 5.5], [-4.248, 10.618, 5.5], [-0.001, 2.123, 5.5], [-0.001, 6.371, 5.5], [-0.001, 10.618, 5.5], [-2.124, 6.373, 5.861], [-2.124, 10.621, 5.861], [-6.372, 6.373, 5.861], [2.124, 6.373, 5.861], [-2.124, 2.125, 5.861], [-2.12, 4.246, 7.546], [-2.12, 8.494, 7.546], [-6.368, 4.246, 7.546], [-6.368, 8.494, 7.546], [2.127, 8.494, 7.546], [-4.248, 4.247, 7.765], [-4.248, 8.495, 7.765], [4.247, 8.495, 7.765], [-0.001, 4.247, 7.765], [-0.001, 8.495, 7.765], [-4.254, 6.371, 7.66], [-4.254, 10.619, 7.66], [-0.006, 2.124, 7.66], [-0.006, 6.371, 7.66], [-0.006, 10.619, 7.66], [-2.124, 6.372, 9.612], [-2.124, 10.619, 9.612], [-6.372, 6.372, 9.612], [2.124, 6.372, 9.612], [-2.124, 2.124, 9.612], [-2.124, 4.248, 9.722], [-2.124, 8.496, 9.722], [-6.372, 4.248, 9.722], [2.124, 4.248, 9.722], [2.124, 8.496, 9.722], [-4.248, 4.248, 9.832], [-4.248, 8.496, 9.832], [0.0, 0.0, 9.832], [0.0, 4.248, 9.832], [0.0, 8.496, 9.832], [-4.247, 6.381, 11.474], [-4.249, 10.619, 11.484], [0.002, 2.128, 11.5], [0.001, 6.375, 11.485], [-4.25, 2.115, 11.479], [-2.12, 6.378, 11.72], [-2.127, 10.623, 11.723], [-6.372, 6.378, 11.721], [2.123, 6.378, 11.732], [-2.124, 2.128, 11.714], [-2.122, 4.257, 11.792], [-2.124, 8.502, 11.791], [-6.372, 4.252, 11.793], [2.121, 4.256, 11.788], [2.128, 8.497, 11.789], [-4.246, 4.253, 13.634], [-4.234, 8.501, 13.667], [4.236, 8.495, 13.717], [0.02, 4.261, 13.718], [-0.02, 8.496, 13.701], [-4.244, 6.383, 13.538], [-4.25, 10.633, 13.559], [0.007, 2.135, 13.588], [0.007, 6.378, 13.56], [-4.252, 2.117, 13.548], [-2.101, 6.397, 13.846], [-2.134, 10.63, 13.855], [-6.361, 6.383, 13.855], [2.122, 6.364, 13.872], [-2.12, 2.128, 13.836], [-2.103, 4.23, 15.568], [-2.127, 8.532, 15.615], [-6.386, 4.29, 15.572], [-6.301, 8.496, 15.592], [2.055, 8.541, 15.573], [-4.25, 4.274, 15.71], [-4.221, 8.474, 15.735], [-8.551, 4.224, 15.805], [0.051, 4.228, 15.794], [-0.029, 8.528, 15.778], [-4.166, 6.325, 15.599], [-4.251, 10.623, 15.641], [-0.005, 2.082, 15.658], [-0.003, 6.347, 15.647], [0.003, 10.721, 15.605], [0.184, 9.269, 18.018], [2.349, 14.321, 17.995], [-2.351, 11.09, 17.958], [-0.505, 15.652, 18.265], [-5.07, 12.669, 18.048], [-3.664, 16.721, 18.003], [-0.033, 12.702, 18.166], [-2.353, 8.44, 18.479], [-2.65, 14.097, 18.096], [-5.039, 9.858, 18.314], [-6.195, 15.237, 17.85], [-7.575, 10.973, 18.294], [1.383, 11.904, 20.448], [-0.728, 7.646, 20.562], [-1.46, 13.343, 20.526], [-3.661, 9.083, 20.676], [-4.34, 14.728, 20.406], [-6.392, 10.527, 20.678], [-1.113, 10.465, 20.468], [1.035, 14.744, 20.502], [-3.887, 11.892, 20.453], [-1.959, 16.206, 20.472], [-6.763, 13.313, 20.375], [-4.658, 17.61, 20.489], [0.303, 9.808, 22.899], [2.427, 14.055, 22.899], [-2.529, 11.224, 22.899], [-0.405, 15.471, 22.899], [-5.361, 12.64, 22.899], [-3.237, 16.887, 22.899], [-0.051, 12.64, 22.899], [-2.175, 8.392, 22.899], [-2.883, 14.055, 22.899], [-5.007, 9.808, 22.899], [-5.714, 15.471, 22.899], [-7.838, 11.224, 22.899], [1.365, 11.932, 25.224], [-0.759, 7.684, 25.224], [-1.467, 13.348, 25.224], [-3.591, 9.1, 25.224], [-4.299, 14.763, 25.224], [-6.422, 10.516, 25.224], [-1.113, 10.516, 25.224], [1.011, 14.763, 25.224], [-3.945, 11.932, 25.224], [-1.821, 16.179, 25.224], [-6.776, 13.347, 25.224], [-4.653, 17.595, 25.224]]}, "work_of_adhesion_is_capped": "The calculated work to part is larger than the metal's own work of cohesion, so the work of adhesion is the latter. The work to part is the interface's, and a margin of under about 0.1 J/m² doesn't settle which would break first.", "notes_on_the_results": {"warnings": ["By PET-MAD's energies of known phases, these two would react, by 0.23 eV an atom. This is their contact before any new phase has grown."]}, "run_times": ["search of a film's placings with PET-MAD (138 atoms): 72 s on 16 vCPUs (AMD EPYC).", "r²SCAN+rVV10 relaxation of a slab, 5 runs (48 to 138 atoms): 72 to 1,529 s each on 16 vCPUs (Intel Xeon)."]}